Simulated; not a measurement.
{"formula": "Ba6NiCu", "space_group": "P-31c", "property": "barrier to an atom's migration", "of": {"atom": "Ba", "mechanism": "vacancy", "path": "the easiest"}, "method": {"name": "r²SCAN in a supercell, on paths from nudged elastic bands in the learned potential PET-OMat", "program": "The DFT code, with UPET 0.3.1 and ASE 3.30 for the paths", "known_error": "For vacancies in eight pure metals in our tests, plain r²SCAN missed measured barriers by 0.12 eV on average."}, "notes": ["The barrier is the least energy, above the lowest form of one isolated vacancy, at which the hops that were found join into an endless path. The energy to make the vacancy, its binding to other defects, and zero-point motion are left out.", "The supercell has 48 atoms and repeats every 13.6 Å, with the crystal's lattice held. The vacancy is neutral, since the crystal is a metal.", "The potential's own figures and the size corrections come from structures that the learned potential PET-OMat relaxed and DFT didn't. The potential was trained on PBE.", "Each energy has its own size correction, for the strain between the defect and its periodic copies, which the potential finds in a cell of 288 atoms.", "PET-OMat takes no spins as input, and learned mostly from parallel ones.", "The search follows a limited number of forms and hops, and can miss a lower path.", "Fixed settings of the search for hops, unless a run says otherwise: BFGS relaxes the defect's forms to 0.015 eV/Å or for 150 steps, whichever comes first. Each hop is first relaxed halfway along, in up to 5 of the roomiest ways past the atoms in between. Only hops that may bear on a barrier, and a few more, get a band, by one of those ways. Another way gets one only if its middle lies below that band's top, so a lower way can be missed. A band starts with 5 to 9 images between its ends, and has springs of 1 eV/Å² and the improved tangent. FIRE moves it to 0.3 eV/Å or for 25 steps, and then, with its top image climbing and looser limits for the others, to 0.04 eV/Å or for 80 steps. A band that passes a resting place is split there. A top image that hasn't settled is then moved on its own, by BFGS. A hop is given up if its ends relax to other places, if over 0.12 eV/Å is left on its top image, or if an atom jumps over 2.2 Å between images. In a larger cell BFGS relaxes each form and saddle to 0.01 eV/Å or for 110 steps, with a saddle kept from moving along its unstable mode, or along its band if none is found. It counts as lost there if its fastest atom's distance to one of its 4 nearest neighbours changes by over 0.3 Å. Any band still running 120 minutes into the search is stopped, and so is any relaxation at 180 minutes.", "Fixed settings of the denser bands in PET-OMat: up to 12 hops that still have no saddle, and may decide the easiest path or the barrier that was asked for, get such bands from two starts, and keep the lower. Those have 7 to 35 images between their ends, whatever number the run has set, and springs of 5 eV/Å². FIRE moves them whole for up to 250 steps, and only then do their top images climb, by BFGS. They are given up 220 minutes into the search, and in this potential the search's other two limits on time are 180 minutes longer than usual.", "Fixed settings of DFT's correction of a hop: it takes up to 10 quasi-Newton steps, which start from the potential's force constants and move no atom over 0.2 Å. They end once the next is predicted to change the energy by under 0.02 eV, or 0.06 after the last that is allowed, and that change is added. A saddle whose first forces reach 0.15 eV/Å (rms) is also tested by a step off it, if any step is left.", "The remaining notes are on the crystal's structure and ground state.", "r²SCAN can give a metal moments that are too large, or that the real one lacks, and can choose the wrong order."], "caution": "Some of these results are doubtful; see the notes after them.", "structure": {"cell": {"a": 7.869, "c": 15.041}, "sites": [["Ba", "12i", 0.0054, 0.3252, 0.121], ["Ni", "2b", 0, 0, 0], ["Cu", "2c", "1/3", "2/3", 0.25]], "relaxed_in": "r²SCAN", "starting_structure": "a calculated one from the Alexandria database"}, "values": {"barrier_eV": 0.39, "path_crosses_the_crystal": "in the ab plane", "hops_calculated_in_DFT": [{"between": "two Ba sites", "length_Å": 4.4, "direction": "along ⟨1 −1 0⟩", "saddle_above_the_lowest_form_eV": 0.34}, {"between": "two Ba sites", "length_Å": 4.59, "saddle_above_the_lowest_form_eV": 0.39}], "neighbours_of_the_moving_atom": {"at_the_limiting_saddle": "2 Ni at 3.72 to 3.75 Å, 2 Cu at 4.07 Å and 4 Ba at 4.19 to 4.24 Å", "nearest_other_atom_there": "Ba at 5.00 Å", "nearest_Ni_there_had_they_not_moved": "3.93 Å", "nearest_Ni_when_it_is_on_its_lattice_site": "1 at 3.12 Å"}, "size_correction_in_the_barrier_eV": 0.02, "by_the_learned_potential_alone": {"barrier_eV": 0.49, "energies_along_the_limiting_hop_without_size_correction_eV": [0.0, 0.09, 0.22, 0.35, 0.44, 0.48, 0.45, 0.36, 0.23, 0.1, 0.02], "limiting_hop_bows_by_Å": 0.0}}, "ground_state": {"method": "r²SCAN", "program": "dft", "energy_above_hull_meV_per_atom": 49, "magnetic_order": "ferromagnetic", "kind_of_order_is_decided_in_this_method": false}, "notes_on_the_results": {"notes": ["Those differ slightly, which adds to the error of any difference between the runs, and can by itself fail a check.", "The path that was followed crosses the crystal in the ab plane. With other hops, which only the potential followed here and puts no higher than the limiting one, a path crosses the crystal in all three directions. Only hops between Ba's own sites were tried, though in an alloy a path through another element's may be lower.", "The supercell's net moment is 2.3 μB with the vacancy at rest, and 1.9 at the saddle. Each was started from one pattern of spins, and other states of the spins or orbitals, which weren't searched, could shift the barrier.", "On the potential's vacancy and saddle, r²SCAN found forces of 0.05 eV/Å (rms). Relaxing them in r²SCAN moved atoms by up to 0.08 Å. That took 1 step for the vacancy and 1 step for the saddle.", "Of 13 candidate hops, the potential has a finished band for 7. With no correction for the cell's size, it has the limiting hop's top at 0.48 eV. The lowest hops that this calculation left to the potential are one of 4.67 Å in the ac plane, with its top at 0.48 eV; one of 4.44 Å, at 0.61 eV; one of 4.60 Å in the bc plane, at 0.61 eV. Those with no finished band include one of 4.78 Å, whose roughly relaxed middle lies at 1.00 eV.", "Joining hops into one network in all three directions takes 0.42 eV, by a calculation that rests partly on structures which only the potential relaxed.", "In the supercell the potential has 0.48 eV for the saddle that limits its own easiest path, and on the same structures, with no atom moved, a second potential, MACE-MPA-0, has 0.49 eV."]}, "run_times": {"this_property": ["The learned potential PET-OMat, relaxations and nudged elastic bands for a vacancy's hops, then single points of the smaller cell in MACE-MPA-0 (47 atoms, at least 7 paths, minima and saddles relaxed again with 287 atoms): 1.8 min on 16 vCPUs (AMD EPYC).", "The learned potential PET-OMat, finite-difference Hessian to precondition DFT's steps, 3 runs (47 atoms): 19 to 22 s each on 4 vCPUs (Intel Xeon), summing to 62 s.", "r²SCAN single point, 2 runs (47 atoms, 3×3×3 k-mesh, spin-polarised): 14 to 43 min each on 16 vCPUs (AMD EPYC).", "r²SCAN single point, with its SCF unconverged, 4 runs (47 atoms, 3×3×3 k-mesh, spin-polarised): 91 min to 1.8 h each on 16 vCPUs (AMD EPYC), summing to 6.5 h.", "r²SCAN single point, 4 runs (47 atoms, 3×3×3 k-mesh, spin-polarised): 88 min to 2.7 h each on 32 vCPUs, summing to 8.5 h.", "Together these used 390 vCPU-hours."]}}